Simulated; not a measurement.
{"formula": "Ba2CaCu2ZnO6", "space_group": "P4/mmm", "property": "dielectric response", "method": {"name": "r²SCAN finite displacements for the vibrations and the Born charges, by forces and Berry phases, and HSE06 perturbation theory for the electronic permittivity, at 0 K, in its magnetic order", "program": "dft", "known_error": "In our tests of this method on magnetic insulators in which HSE06 gave a value, most of them with a U, the electronic permittivity was typically 5% from the measured one (12 crystals, whose mean errors reached 10%), and the static one typically 7% (15, many measured at room temperature, whose mean errors reached 21%)."}, "notes": ["Perturbation theory here doesn't take r²SCAN with spin, so the electronic permittivity is HSE06's, on the same structure.", "The indices and the reflectance, at normal incidence, hold well below the gap and above the vibrations, and the polarisability is by Clausius and Mossotti's relation. A single permittivity is a mean over directions, and the single index and the reflectance follow from the mean electronic permittivity. The principal indices are listed lowest first, and the birefringence is their spread.", "Tensors have x along a and y in the plane of a and b, and a Born tensor is that of the atom at its site's listed position, with a row for each direction of the field. An element's sites are numbered in the structure's order.", "The listed frequencies are harmonic, at Γ and transverse, with each degenerate set given once. Stability away from Γ wasn't calculated.", "The remaining notes are on the crystal's structure and ground state.", "r²SCAN can choose the wrong magnetic order, or give one to a crystal that really has none."], "caution": "Some of these results are doubtful; see the notes after them.", "values": {"static_permittivity": 11.3, "electronic_permittivity": 4.21, "ionic_permittivity": 7.05, "refractive_index": 2.05, "principal_refractive_indices": [1.959, 2.097, 2.097], "birefringence": 0.138, "reflectance_below_the_gap": 0.119, "electronic_polarisability_Å3_per_formula_unit": 22.9, "static_permittivity_tensor": [[12.4, 0, 0], [0, 12.4, 0], [0, 0, 8.93]], "electronic_permittivity_tensor": [[4.4, 0, 0], [0, 4.4, 0], [0, 0, 3.84]], "born_charges_e": [{"site": "Ba", "mean": 2.69, "tensor": [[2.67, 0, 0], [0, 2.67, 0], [0, 0, 2.73]]}, {"site": "Ca", "mean": 2.44, "tensor": [[2.35, 0, 0], [0, 2.35, 0], [0, 0, 2.61]]}, {"site": "Cu", "mean": 1.89, "tensor": [[2.6, 0, 0], [0, 2.6, 0], [0, 0, 0.47]]}, {"site": "Zn", "mean": 1.07, "tensor": [[0.36, 0, 0], [0, 0.36, 0], [0, 0, 2.48]]}, {"site": "O1", "mean": -1.89, "tensor": [[-1.61, 0, 0], [0, -1.61, 0], [0, 0, -2.45]]}, {"site": "O2", "mean": -2.22, "tensor": [[-3.16, 0, 0], [0, -1.85, 0], [0, 0, -1.65]]}], "infrared_active_frequencies_cm-1": [80, 106, 116, 153, 215, 223, 261, 335, 351, 574, 785], "permittivity_that_each_adds": [0.5, 1.32, 0.28, 0.59, 0.71, 1.09, 0.06, 1.1, 0.68, 0.63, 0.09], "other_optical_frequencies_cm-1": [48, 109, 131, 137, 154, 189, 280, 342, 412, 569, 670], "highest_polar_longitudinal_frequency_cm-1": 816}, "structure": {"cell": {"a": 3.861, "c": 12.456}, "sites": [["Ba", "2g", 0, 0, 0.2785], ["Ca", "1a", 0, 0, 0], ["Cu", "2h", 0.5, 0.5, 0.1201], ["Zn", "1d", 0.5, 0.5, 0.5], ["O", "2h", 0.5, 0.5, 0.3599], ["O", "4i", 0, 0.5, 0.1251]], "relaxed_in": "r²SCAN", "starting_structure": "a calculated one from the Alexandria database"}, "ground_state": {"method": "r²SCAN", "program": "dft", "energy_above_hull_meV_per_atom": 59, "magnetic_order": "antiferromagnetic"}, "notes_on_the_results": {"notes": ["Of the 7.05 that the ions add to the mean permittivity, 1.32 comes from the vibration at 106 cm⁻¹ (kinetic energy 53% Ba, 16% Cu, 12% Ca and 11% Zn), 1.10 from that at 335 cm⁻¹ (85% O and 15% Cu) and 1.09 from that at 223 cm⁻¹ (80% O and 19% Zn). The lowest vibration that adds 0.1 or more is at 80 cm⁻¹ (59% Zn, 20% O and 14% Cu), and adds 0.50. The polar vibrations' mean frequency, weighted by what each adds and taken over inverse squares, is 154 cm⁻¹.", "The lowest optical vibration's kinetic energy is 74% Ba, 16% O and 11% Cu, and the highest one's 69% O and 31% Zn.", "Where the gap without exact exchange is narrow or closed, as it is here, HSE06's electronic permittivity can be far off.", "Whether it has a gap depends on its magnetic state, since it is a metal in at least one other that was tried.", "The structure's symmetry forbids piezoelectricity.", "For comparison, the crystal was relaxed again and calculated wholly in PBEsol, with a U of 7 eV on Cu. Its volume there is 1.5% smaller. Its gap on the k-mesh is then 0.60 eV. That gives a mean electronic permittivity of 6.31 and a static one of 14.3, with the lowest vibration at 46 cm⁻¹. That relaxation, and any run in PBEsol with phonons or Berry phases, count in this record's times, but not in its values.", "The remaining notes are on the crystal's structure and ground state.", "Without a U, the gap in r²SCAN of a compound with moments on an open d shell can be several times too narrow."]}, "run_times": {"this_property": ["r²SCAN finite-difference Γ-point phonons with their ground state (24 atoms, 64 k-points, spin-polarised): 4.7 min on 16 vCPUs (Intel Xeon).", "r²SCAN single point with Berry-phase polarisation, 17 runs (24 atoms, 147 k-points, spin-polarised): 14 s to 2.4 min each on 16 vCPUs, summing to 16 min.", "HSE06 single point (24 atoms, 32 k-points, spin-polarised): 53 s on 16 vCPUs (Intel Xeon).", "HSE06 DFPT permittivity and Born charges with their ground state (24 atoms, 32 k-points, further k-points of its own for the field's response, spin-polarised): 12 min on 32 vCPUs (Intel Xeon).", "PBEsol+U single point, 6 runs (24 atoms, spin-polarised): from 10 s (16 k-points, light settings) to 27 s (128 k-points) on 4 vCPUs (AMD EPYC), summing to 1.7 min.", "PBEsol+U search for the lowest filling of the orbitals, 2 runs (24 atoms, 8 k-points, spin-polarised, light settings): 8 s to 2.2 min each on 4 vCPUs (AMD EPYC).", "PBEsol+U relaxation (24 atoms, 64 k-points, spin-polarised, 6 steps): 18 s on 16 vCPUs (Intel Xeon).", "PBEsol+U single point with band energies, 3 runs (24 atoms, 100 k-points, spin-polarised): from 18 s (bands at 10 k-points) to 57 s (bands at 26 k-points) on 16 vCPUs, summing to 95 s.", "PBEsol+U DFPT Γ-point phonons, permittivity and Born charges with their ground state (24 atoms, 64 k-points, 216-point k-mesh for the density and further k-points of its own for the field's response, spin-polarised): 4.4 min on 32 vCPUs (Intel Xeon).", "Together these used 15 vCPU-hours."]}}